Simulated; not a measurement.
{"material": "amorphous Sn₅₈Al₂₁In₂₁ oxide", "family": "amorphous oxide semiconductors", "design": {"base": "Sn", "second": "In", "second_percent": 21, "third": "Al", "third_percent": 21, "fourth": null, "fourth_percent": 0}, "nominal_atomic_percent": {"Al": 7.53, "In": 7.53, "O": 64.16, "Sn": 20.79}, "method": "The learned potential PET-MAD-S 1.6 cooled 6 melts of about 101 atoms (starting temperature 3200 to 3600 K) at 70 to 80 K/ps, with its pressure corrected to DFT's, to 45% of their starting temperature, and then to 300 K in a few ps. r²SCAN+rVV10 then relaxed each glass's atoms and volume at 0 K. Springs kept the hot anions from pairing. So fast a quench leaves more disorder than a real glass has, and the composition may really crystallise or unmix. VASP then calculated the cells in r²SCAN+rVV10 at one k-point, without spin. A cell counts as relaxed if no force is over 0.15 eV/Å. A learned potential proposes how the ions follow a strain or a field, and directions in which it slides are pinned. That can leave one cell's modulus a fifth too high. The moduli are Voigt's averages, an upper bound. Neighbours are counted within 1.32 times the cation's usual distance to its three nearest anions, and their means are over the cations. The mean bond length averages each kind of bond's median. The formation energy is from the elements' crystals and molecules, whose runs had their own cutoff and k-meshes, with no correction. The electrons' responses are plain r²SCAN's. ε∞ is from our DFT code, by perturbation theory on a 3×3×3 mesh, with the cells as VASP had relaxed them. The ions' part of κ is VASP's, with Born charges from a finite field at one k-point. The spectrum is VASP's, of independent electrons on a 3×3×3 mesh, with the empty bands raised by HSE06's shift. Tauc's line is fitted where α is 30,000 to 200,000 per cm, and no gap is given where it ends well below the cells' lowest transitions. The index is at 633 nm, from our DFT code's ε∞, with that spectrum's dispersion.", "check_against_measurements": {"summary": "Against measurements on dense films and bulk glasses of oxides and oxynitrides, this method's mean error, and its root-mean-square error in a change, were: density 1% low and 5% (45 cases); Young's modulus 18% low and 21% (29 cases); index 1% high and 3% (34 cases); dielectric constant κ 3% low and 37% (76 cases); Tauc gap 13% low and 23% (31 cases, and 1 with no value). Over amorphous materials of all sorts, they were 1% high and 2% for 50 bond lengths, and 1% high and 13% for 53 coordination numbers. No formation energy or thermal conductivity was compared. Those cases had ε∞ from VASP's finite field at one k-point, so the index and κ with our DFT code's ε∞ haven't been compared with measurements.", "properties": {"density": {"bar": "met", "least_change_taken_as_resolved": "12%"}, "Young's modulus": {"bar": "missed, with an error in a change of 21% (23% among films), against a bar of 11% and 64% for predicting no change", "least_change_taken_as_resolved": "26%"}, "refractive index": {"bar": "missed, with an error in a change of 4.1% among films, against a bar of 3.5% and 19% for predicting no change", "least_change_taken_as_resolved": "7%"}, "dielectric constant κ": {"bar": "missed, with an error in a change of 37% (45% among films), against a bar of 15% and 90% for predicting no change", "least_change_taken_as_resolved": "57%"}, "mean bond length": {"bar": "missed, with an error in a change of 2.7% among films, against a bar of 2% and 22% for predicting no change", "least_change_taken_as_resolved": "4%"}, "mean coordination number": {"bar": "missed, with an error in a change of 13% (15% among films), against a bar of 10% and 69% for predicting no change", "least_change_taken_as_resolved": "17%"}}}, "density_g_per_cm3": {"mean": 6.003, "standard_error": 0.078, "cells": 6}, "youngs_modulus_gpa": {"mean": 128.951, "standard_error": 7.868, "cells": 6}, "refractive_index": {"mean": 2.054, "standard_error": 0.012, "cells": 4}, "static_dielectric_constant": {"mean": 13.372, "standard_error": 0.38, "cells": 4}, "mean_coordination": {"mean": 5.55, "standard_error": 0.055, "cells": 6}, "mean_bond_length_angstrom": {"mean": 2.044, "standard_error": 0.002, "cells": 6}, "formation_energy_ev_per_atom": {"mean": -2.022, "standard_error": 0.008, "cells": 6}, "reuss_lower_bound_on_youngs_modulus_gpa": 109.71, "neighbours": {"Al": {"O": {"number": 4.674, "median_distance_angstrom": 1.821}}, "In": {"O": {"number": 5.674, "median_distance_angstrom": 2.164}}, "O": {"Al": {"number": 0.551, "median_distance_angstrom": 1.821}, "In": {"number": 0.669, "median_distance_angstrom": 2.164}, "Sn": {"number": 1.882, "median_distance_angstrom": 2.067}}, "Sn": {"O": {"number": 5.825, "median_distance_angstrom": 2.067}}}, "notes_on_the_results": {"remarks": ["HSE06's highest filled and lowest empty levels at Γ, which may be a defect's, lie 2.42, 2.56, 2.26, 2.71 eV apart in the cells. It puts the six levels on each side of the gap 1.13 eV further apart, on average, than r²SCAN does.", "No Tauc gap is given, since the fitted line ends below the cells' lowest transitions.", "The cells' own indices are 2.048, 2.053, 2.087, 2.027, and those cells' mean density is 6.113 g/cm³."]}, "run_times": ["r²SCAN response to a field in our DFT code, 4 runs (98 to 103 atoms): 26 to 28 s each on one H100."]}